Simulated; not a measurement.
{"formula": "CuGe2SiP4", "space_group": "I-42m", "property": "Bader charges", "method": {"name": "r²SCAN, with Bader's analysis of the density", "program": "our DFT code", "known_error": "In our tests on over 100 crystals, our DFT code's and VASP's mean charges of an element differed by 0.01 e in the median, and by about 0.3 e at most, in perchlorates, where our DFT code's match a calculation with all the electrons."}, "notes": ["A Bader charge is not an oxidation state: in a salt it's usually smaller, and in an alloy it also counts how the atoms share the space.", "Our own script averages the atoms' charges, and gives any maximum of the density on a bond between two like atoms of a non-metal or metalloid to those atoms.", "Electrons between the atoms, as in an electride, count as an atom's unless the density has a maximum there."], "values": {"mean_charges_e": {"Cu": 0.28, "Ge": 0.67, "Si": 2.07, "P": -0.92}, "mean_basin_volumes_Å3": {"Cu": 14.2, "Ge": 17.3, "Si": 9.1, "P": 23.8}}, "structure": {"cell": {"a": 5.39, "c": 10.53}, "sites": [["Cu", "2a", 0, 0, 0], ["Ge", "4d", 0, 0.5, 0.25], ["Si", "2b", 0, 0, 0.5], ["P", "8i", 0.25, 0.25, 0.3848]], "relaxed_in": "r²SCAN", "starting_structure": "a calculated one from the Alexandria database"}, "ground_state": {"method": "r²SCAN", "program": "our DFT code", "energy_above_hull_meV_per_atom": 68, "magnetic_order": "none"}, "run_times": {"this_property": ["Our DFT code, r²SCAN single point with Bader charges (8 atoms, 600 k-points): 20 s on 4 vCPUs (AMD EPYC)."]}}